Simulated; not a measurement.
{"formula": "Ca3Au9Sn2", "space_group": "Immm", "property": "plasma frequency and Fermi velocity", "method": {"name": "r²SCAN", "program": "The DFT code and BoltzTraP2 26.3.1", "known_error": "In our tests on 28 metals, its plasma frequencies missed the measured ones by 13% in the median and were mostly too high, most of all in the magnets Fe and FeSn, at 1.7 and 2.6 times the measured."}, "notes": ["BoltzTraP2 interpolated the bands from 2022 irreducible k-points. The sums over the Fermi surface are at 300 K, without spin–orbit coupling. The plasma frequency is Drude's, unscreened. All electrons are taken to have one mean free path λ, which isn't calculated. Correlations that make electrons heavier are left out."], "structure": {"cell": {"a": 4.322, "b": 10.451, "c": 13.494}, "sites": [["Ca", "2a", 0, 0, 0], ["Ca", "4i", 0, 0, 0.2891], ["Au", "2d", 0.5, 0, 0.5], ["Au", "8l", 0, 0.2973, 0.1464], ["Au", "8l", 0, 0.3721, 0.3485], ["Sn", "4h", 0, 0.1886, 0.5]], "relaxed_in": "r²SCAN", "starting_structure": "a calculated one from the Alexandria database"}, "values": {"plasma_frequency_eV": 4.24, "rms_fermi_velocity_1e5_m_per_s": 6.67, "resistivity_times_mean_free_path_1e-16_ohm_m2": 19.6, "lowest_plasma_frequency_eV": 3.66, "highest_plasma_frequency_eV": 5.04, "resistivity_times_mean_free_path_along_best_axis_1e-16_ohm_m2": 14.9, "resistivity_times_mean_free_path_along_worst_axis_1e-16_ohm_m2": 24.3}, "ground_state": {"method": "r²SCAN", "program": "dft", "energy_above_hull_meV_per_atom": 40, "magnetic_order": "none"}, "notes_on_the_results": {"notes": ["The plasma frequency is 5.04 eV along a, 3.88 along c and 3.66 along b, with a root mean square of 4.24. On their own k-mesh, these sums have 0.34 states per eV and atom at the Fermi level.", "The resistivity times λ is 14.9 × 10⁻¹⁶ Ω m² along a, 22.4 along c and 24.3 along b, with a harmonic mean of 19.6."]}, "run_times": {"this_property": ["r²SCAN single point with band energies, 12 runs (14 atoms, 135 k-points): from 12 s (bands at 54 k-points) to 53 s (bands at 674 k-points) on 16 vCPUs (AMD EPYC), summing to 7.9 min.", "BoltzTraP2, band interpolation and Boltzmann transport, 5 runs (14 atoms, 8 bands): from 6 s (54 irreducible k-points) to 28 s (2,022 irreducible k-points) on 4 vCPUs (AMD EPYC), summing to 64 s.", "Together these used 2.2 vCPU-hours."]}}